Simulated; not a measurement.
{"subject": "Segregation of N as an interstitial to the coincidence interface of tetragonal MoSi2(110) with TiN(001)", "series": ["Guests as interstitials at the coincidence interface of tetragonal MoSi2(110) with TiN(001), in which the guest changes", "N as an interstitial at the interfaces of MoSi2 (C11b), in which the other material or the faces that meet changes"], "method": "Plane-wave PAW r²SCAN, at a cutoff of 510 eV, with no spin–orbit coupling, zero-point energy or entropy. The periodic cell has 204 sites and one guest for every 1.06 nm² of the interface, 9.0 Å from its images. Its size is fixed, and its second interface, whose atoms are held, is 13.7 Å away across the MoSi2. The learned potential PET-MAD proposed forms at the interface from 66 starts. r²SCAN relaxed 6 of those forms, mostly the likeliest to be lowest. The perfect crystal, in a cell of 81 sites, was searched likewise. Throughout, the perfect crystal included, the guest is an added atom. It may prefer another sort of site, which isn't compared here. A guest beside a vacancy wasn't tried, and a large one may lie lower there. Nor was it tried on the sites of the TiN or inside that, where it may lie lower. Relaxations ran to 0.015 eV/Å, looser than the program's default, on 4 k-points with a Gaussian smearing of 0.25 eV. Each energy is a single point on 22 k-points, at a smearing of 0.15 eV, with a search for lower electronic states, extrapolated to no smearing. In those the program solves a few k-points and interpolates to the rest, which isn't its default, and the search's trials take a coarser mesh. The other cells' meshes are about as dense. The other methods are such single points on r²SCAN's lowest structures, scaled to their own volume of MoSi2: PBEsol (480 eV, lengths × 0.9978) and RPBE (480 eV, lengths × 1.0101). Neighbours are an element's atoms up to 1.25 times as far as its nearest. A segregation energy is a form's energy less that of the guest's lowest form in the perfect crystal, so a negative one means that the interface binds it. The perfect crystal's lowest form was also relaxed in r²SCAN in a cell of 432 sites. That changes its lowest energy by -0.02 eV in r²SCAN, -0.02 eV in PBEsol and -0.03 eV in RPBE, and the segregation energies count from there. Whether the guest would dissolve or precipitate isn't tested.", "known_errors": "In our tests on 6 cases at interfaces, twice the area moved the lowest segregation energy by 0.04 eV on average (8% of the mean size, and at most 0.11 eV), and the change in the work of separation by 0.07 eV on average (8% of the mean size, and at most 0.18 eV). Harder searches on other potentials found a form over 0.05 eV lower, in the bulk or at the interface, in none of 20 random cases, and on the faces in 4 of 20. None of those tests had a compound wire or SiO2. An added guest in a conducting compound has many forms. In MoSi2 and WSi2 a defect's energy can converge slowly with the cell's size. So a weak binding's sign may differ at a lower coverage. ", "lab_check": "Too few measurements could be compared to pass or fail our segregation energies at interfaces. Against the only one, a loosely measured enthalpy at Al's interface with Al₂O₃, r²SCAN bound the guest too weakly, by 57% of the measured size.", "clean_interface": {"method": "r²SCAN", "surface_cells_of_wire_and_partner": [6, 12], "angle_between_their_shortest_lattice_vectors_deg": 1.7, "wire_strain_percent": 0, "partner_principal_strains_percent": [2.7, -3.8], "wire_thickness_A": 13.7, "partner_thickness_A": 9.2, "wire_atoms_in_a_full_layer": 18, "wire_atoms_added_at_the_interface": 0, "wires_outer_layers": [{"atoms": 18, "spacing_from_the_partners_first_layer_A": 2.57}], "pairs_across_the_interface": {"Mo-N": {"shortest_A": 2.45, "within_2.7_A": {"pairs_per_nm2": 3.8, "mean_A": 2.54}}, "Mo-Ti": {"shortest_A": 2.78, "within_3.77_A": {"pairs_per_nm2": 16.9, "mean_A": 3.21}}, "Si-N": {"shortest_A": 2.71}, "Si-Ti": {"shortest_A": 2.65, "within_3.25_A": {"pairs_per_nm2": 18.8, "mean_A": 2.9}}}, "work_of_separation_J_m2": 1.18, "work_of_parting_one_layer_within_the_wire_J_m2": 3.23, "found_by": "learned potentials' searches over translations and the number of the wire's formula units, with the lowest forms relaxed in r²SCAN. The orientation and termination were chosen, and the interface was kept sharp."}, "in_the_perfect_crystal": [{"form": "interstitial", "r²SCAN": {"nearest_site_of_the_clean_cell_A": 1.64, "guest_to_neighbours_A": {"Si": [1.75, 1.75], "Mo": [2.05, 2.05]}, "guest_Voronoi_volume_A3": 8.5, "largest_move_of_the_host_A": 0.2, "guest_Bader_charge_e": -2.16}}, {"form": "interstitial", "r²SCAN": {"nearest_site_of_the_clean_cell_A": 1.41, "guest_to_neighbours_A": {"Si": [1.72, 1.72], "Mo": [1.97, 2.35, 2.35]}, "guest_Voronoi_volume_A3": 9.6, "largest_move_of_the_host_A": 0.39, "guest_Bader_charge_e": -2.12, "above_the_lowest_eV": 0.49}}], "at_the_interface": [{"form": "interstitial, 0.6 Å from the plane", "such_places_per_nm2": 1.88, "r²SCAN": {"nearest_site_of_the_clean_cell_A": 1.37, "guest_to_neighbours_A": {"Si": [1.73, 1.75], "Ti": [2.05]}, "guest_Voronoi_volume_A3": 10.0, "largest_move_of_the_host_A": 0.42, "guest_Bader_charge_e": -2.14, "segregation_energy_eV": -3.94}}, {"form": "interstitial, 0.6 Å from the plane", "such_places_per_nm2": 1.88, "r²SCAN": {"nearest_site_of_the_clean_cell_A": 1.41, "guest_to_neighbours_A": {"Si": [1.75, 1.77], "Ti": [2.06], "Mo": [2.29, 2.47]}, "guest_Voronoi_volume_A3": 9.8, "largest_move_of_the_host_A": 0.53, "guest_Bader_charge_e": -2.11, "segregation_energy_eV": -3.82}}, {"form": "interstitial, 0.6 Å from the plane", "such_places_per_nm2": 1.88, "r²SCAN": {"nearest_site_of_the_clean_cell_A": 1.28, "guest_to_neighbours_A": {"Si": [1.75, 1.76], "Ti": [2.09], "Mo": [2.26, 2.56]}, "guest_Voronoi_volume_A3": 9.9, "largest_move_of_the_host_A": 0.47, "guest_Bader_charge_e": -2.11, "segregation_energy_eV": -3.58}}, {"form": "interstitial, 0.3 Å from the plane", "such_places_per_nm2": 1.88, "r²SCAN": {"nearest_site_of_the_clean_cell_A": 1.54, "guest_to_neighbours_A": {"Si": [1.79, 1.82], "Ti": [1.99, 2.38], "Mo": [2.13], "N": [2.42, 2.54]}, "guest_Voronoi_volume_A3": 9.0, "largest_move_of_the_host_A": 0.32, "guest_Bader_charge_e": -2.08, "segregation_energy_eV": -3.43}}, {"form": "interstitial, 0.5 Å from the plane", "such_places_per_nm2": 1.88, "r²SCAN": {"nearest_site_of_the_clean_cell_A": 1.34, "guest_to_neighbours_A": {"Si": [1.76, 1.78], "Ti": [2.11, 2.43], "Mo": [2.11]}, "guest_Voronoi_volume_A3": 9.2, "largest_move_of_the_host_A": 0.43, "guest_Bader_charge_e": -2.12, "segregation_energy_eV": -3.29}}, {"form": "interstitial, 0.4 Å from the plane", "such_places_per_nm2": 1.88, "r²SCAN": {"nearest_site_of_the_clean_cell_A": 1.62, "guest_to_neighbours_A": {"Si": [1.79, 1.82], "Ti": [2.1, 2.15], "Mo": [2.23], "N": [2.41, 2.49]}, "guest_Voronoi_volume_A3": 9.0, "largest_move_of_the_host_A": 0.36, "guest_Bader_charge_e": -2.08, "segregation_energy_eV": -2.89}}], "lowest_form": {"segregation_energy_eV": {"r²SCAN": -3.94, "PBEsol": -3.41, "RPBE": -3.38}, "agreement": "The methods agree on the sign. In r²SCAN, PBEsol and RPBE the interface binds the guest. They span 0.56 eV, or 14% of the largest."}, "cohesion": {"method": "The cell is parted between its two materials by 13 Å of vacuum, with a dipole correction, and relaxed. The change in the work of separation is the guest's energy on the faces less that in its lowest form at the interface (Rice and Wang's measure), so a positive one strengthens it and a negative one embrittles it. This is ideal brittle parting, with no plasticity, and it matters only as far as the guest gathers there. r²SCAN relaxed 5 of the potential's forms on the faces. The two materials stay joined at the cell's second interface.", "lab_check": "This sort missed its lab check, of the sign of a guest's effect on adhesion. With the guest in the lowest form that counted on either face, r²SCAN (in some cases r²SCAN+rVV10) had the right sign in 12 of 13 cases where it lowers a measured adhesion, and in 6 of 11 where it raises one (3 of 11 before we found values on oxides' faces unsound, and stopped counting them). With the guest kept on the wire's face those were 9 of 13 and 9 of 11. Most of the measurements are loose, and a bare face can be far more reactive than a real one.", "with_the_guest_on_the_face_of_the_wire": {"form": "added, 0.8 Å beyond the outermost plane of the face of MoSi2", "r²SCAN": {"guest_to_neighbours_A": {"Si": [1.73, 1.73]}, "largest_move_of_the_host_A": 0.22, "guest_Bader_charge_e": -2.1, "change_in_work_function_eV": 0.18, "segregation_energy_eV": -4.6}, "change_in_work_of_separation_eV_per_guest": {"r²SCAN": -0.66, "PBEsol": -0.67, "RPBE": -0.73}, "at_this_coverage": {"r²SCAN": {"J_m2": -0.1, "percent_of_the_clean_work": -8.4}}, "agreement": "The methods agree on the sign. In r²SCAN, PBEsol and RPBE it lowers the work of separation of the interface. They span 0.07 eV, or 10% of the largest."}, "with_the_guest_on_the_face_of_the_other_material": {"form": "added, 1.1 Å beyond the outermost plane of the face of TiN", "r²SCAN": {"guest_to_neighbours_A": {"N": [1.4]}, "largest_move_of_the_host_A": 0.13, "guest_Bader_charge_e": -0.81, "change_in_work_function_eV": 0.38, "segregation_energy_eV": -1.97}, "change_in_work_of_separation_eV_per_guest": {"r²SCAN": 1.97, "PBEsol": 1.75, "RPBE": 1.6}, "at_this_coverage": {"r²SCAN": {"J_m2": 0.3, "percent_of_the_clean_work": 25.2}}, "agreement": "The methods agree on the sign. In r²SCAN, PBEsol and RPBE it raises the work of this parting, which isn't the easiest. They span 0.37 eV, or 19% of the largest."}}, "structure": {"about": "The lowest form at the interface, relaxed in r²SCAN, in Å, from the guest outwards. The interface is normal to z.", "cell": [[9.035, 0.0, 0.0], [-2.291, 11.755, 0.0], [0.0, 0.0, 22.87]], "atoms": "N 0.00 0.00 0.00; Si 0.10 -1.49 -0.88; Si -0.13 1.53 -0.83; Ti 0.34 -0.27 2.01; Mo 2.25 0.04 -0.84; Mo -2.30 0.10 -0.84; N -1.07 1.21 2.09; N -1.22 -1.76 2.03; N 1.89 1.12 2.04; N 1.74 -1.77 2.00; Si 1.11 -0.58 -2.99; Si -1.20 0.71 -2.99; Ti -2.70 -0.40 1.98; Ti 0.58 2.68 1.98; Si -2.33 -2.49 -0.67; Si 2.29 -2.54 -0.62; Si 2.17 2.66 -0.64; Si -2.33 2.63 -0.82; Ti 0.21 -3.15 1.95; Mo -1.19 -1.89 -2.98; Mo 1.06 2.06 -2.95; Ti 3.33 -0.32 1.99; Mo -0.07 -3.88 -0.83; Ti -2.61 2.49 1.80; Mo -0.13 3.99 -0.66; N 0.34 -0.30 4.08; Ti -1.09 1.18 4.08; Si 1.08 -3.22 -2.95; Si 3.33 0.72 -2.96; Si -3.44 -0.58 -2.95; N -0.80 4.14 1.78; Ti -1.26 -1.80 4.06; Si -1.19 3.36 -2.97; Si 4.47 -1.22 -0.65; Ti 3.48 2.57 1.78; Ti 1.96 1.18 4.10; N -4.11 1.12 1.96; Ti -2.81 -3.29 1.93; Si -4.55 1.29 -0.72; Ti 1.77 -1.79 4.10; N -2.66 -0.31 4.05; Mo 3.35 -1.92 -2.96; N 0.54 2.64 4.07; Ti 3.18 -3.23 2.02; Mo -3.47 2.05 -2.98; N 2.12 4.10 2.02; N 0.18 -3.27 4.03; N 3.36 -0.31 4.04; N -1.41 -4.74 1.98; Si -0.08 -1.23 -5.21; N 1.65 -4.69 1.99; Si -0.06 1.41 -5.22; N -2.48 2.64 4.03; N 4.80 -1.77 2.01; Si -1.19 -4.49 -2.98; Si 3.33 3.33 -2.92; Si -3.46 -3.21 -2.89; Si 1.03 4.64 -2.92; Si 2.14 -5.11 -0.73; Mo 2.19 0.09 -5.21; Si 2.23 5.18 -0.66; Si -2.30 -5.17 -0.74; Mo -2.33 0.09 -5.22; Ti -0.88 4.11 4.03; Ti -4.07 1.17 4.05; Si -2.35 5.33 -0.80; Ti 0.83 5.63 1.55; N -2.83 -3.28 4.02; N -3.96 4.04 1.78; N 3.54 2.63 4.01; Mo 4.47 -3.93 -0.61; Mo -4.53 3.95 -0.61; N 3.20 -3.26 4.04; Ti 2.14 4.12 4.01; Si 2.21 -2.52 -5.21; Ti 0.30 -0.35 6.19; Si -2.32 -2.53 -5.21; Si 2.17 2.70 -5.22; Si -2.35 2.69 -5.22; Si 3.36 -4.50 -2.92; Ti -2.14 5.68 1.85; Ti -1.39 -4.76 4.03; N -1.06 1.16 6.24; Ti 1.59 -4.76 4.04; Mo -0.06 -3.84 -5.21; Si -3.50 4.62 -2.95; Ti 4.80 -1.78 4.08; Mo -0.08 4.00 -5.21; N -1.23 -1.80 6.21; N 1.95 1.15 6.21; Mo 1.09 -5.83 -2.96; N 1.78 -1.80 6.20; Ti -2.64 -0.35 6.18; Ti 0.55 2.64 6.18; N 4.62 -4.63 1.85; Ti -3.89 4.09 3.98; N 0.74 5.56 4.03; Si 4.44 -1.23 -5.20; Ti 0.17 -3.26 6.17; Ti 3.37 -0.32 6.15; Si -4.58 1.40 -5.23; N -2.29 5.54 4.01; Ti -2.48 2.64 6.24; N -0.87 4.07 6.24; N -4.07 1.15 6.21; Ti -2.78 -3.26 6.18; Si 1.07 -0.54 -7.46; Si -1.22 0.75 -7.47; Ti 3.56 2.65 6.19; Si 2.19 -5.14 -5.21; Ti 3.20 -3.28 6.13; Si -2.34 -5.15 -5.21; N 2.15 4.08 6.20; Si 2.18 5.31 -5.21; Mo -1.21 -1.86 -7.44; Ti 4.63 -4.74 4.07; Si -2.34 5.32 -5.22; Mo 1.04 2.08 -7.47; Mo 4.46 -3.85 -5.20; Ti -5.37 5.55 1.73; N -1.41 -4.76 6.22; N 1.61 -4.75 6.20; Mo -4.61 4.01 -5.20; N 4.79 -1.81 6.19; Si 1.04 -3.17 -7.46; Si 3.30 0.76 -7.48; N 0.34 -0.35 8.22; Si -3.46 -0.54 -7.46; Si -1.20 3.38 -7.47; Ti 0.72 5.50 6.19; Mo 3.31 -1.86 -7.45; N -3.88 4.08 6.22; Ti -1.09 1.17 8.33; Mo -3.48 2.08 -7.47; Ti 2.00 1.11 8.26; Mo 5.58 -5.83 -2.92; N -2.64 -0.35 8.18; Ti -2.27 5.53 6.19; Ti 1.80 -1.80 8.26; N -5.30 5.56 4.00; Si -1.20 -4.46 -7.47; Ti -1.23 -1.81 8.53; N 0.57 2.55 8.42; N 0.19 -3.28 8.18; Si -3.48 -3.18 -7.46; Si 3.30 3.37 -7.47; Si 1.03 4.68 -7.47; N 3.38 -0.36 8.21; N 4.63 -4.75 6.18; N -2.55 2.56 8.40; N 3.50 2.57 8.19; N -2.79 -3.28 8.22; Si 3.33 -4.47 -7.47; Ti -4.13 1.05 8.31; N 3.20 -3.26 8.21; Ti -0.72 4.17 8.47; Si -3.50 4.67 -7.47; Mo 1.07 -5.78 -7.46; Ti 1.68 -4.67 8.31; Ti -1.36 -4.80 8.33; Ti 4.78 -1.83 8.26; Si -0.07 -1.19 -9.67; Ti 2.14 4.06 8.66; Ti -5.30 5.52 6.20; Si -0.07 1.44 -9.76; N 0.79 5.56 8.19; Mo 2.17 0.15 -9.71; Mo -2.35 0.15 -9.68; Ti -4.03 3.96 8.47; Si -2.36 -2.49 -9.67; Si 2.18 -2.49 -9.72; N -2.20 5.56 8.40; Si -2.37 2.71 -9.71; Si 2.14 2.73 -9.77; Mo -0.08 -3.82 -9.68; Mo -0.09 4.06 -9.74; Ti 4.58 -4.73 8.26; Si 4.42 -1.18 -9.72; Si -4.59 1.42 -9.76; Si 1.06 -0.52 10.89; Mo 5.58 -5.78 -7.47; Si -1.20 0.68 10.95; Mo 0.98 2.15 10.80; Si 2.16 -5.09 -9.76; Si -2.37 -5.11 -9.76; Mo 4.43 -3.82 -9.71; Si 3.28 0.76 10.83; Si -2.36 5.37 -9.71; Si 2.17 5.35 -9.77; Mo -1.23 -1.81 11.14; Si 1.01 -3.09 10.90; N -5.31 5.58 8.42; Si -3.47 -0.54 10.90; Mo -4.63 4.03 -9.74; Mo -3.42 2.10 10.89; Si -1.25 3.44 11.02; Mo 3.29 -1.81 11.05; Si -1.25 -4.30 10.95; Si -3.51 -3.11 10.89; Si 3.36 3.32 10.87; Si 0.93 4.81 10.87; Si 3.31 -4.39 10.83; Mo 0.96 -5.73 10.89; Si -3.49 4.69 11.02; Mo 5.60 -5.78 10.80"}, "run_times": ["relaxations with the learned potential PET-MAD, which propose the guest's sites, 4 runs (81 to 204 atoms): 136 to 575 s each on 16 vCPUs (AMD EPYC, Intel Xeon).", "r²SCAN relaxation, 19 runs (81 to 205 atoms): 67 to 1,396 s each on 8 vCPUs (AMD EPYC, Intel Xeon).", "r²SCAN single point, with a search for lower electronic states, in the DFT code, 5 runs (81 to 82 atoms): 309 to 489 s each on 8 vCPUs (AMD EPYC).", "PBEsol stresses of the perfect crystal, for its lattice, in the DFT code (3 atoms): 20 s on 16 vCPUs (AMD EPYC).", "PBEsol single point, with a search for lower electronic states, in the DFT code, 4 runs (81 to 82 atoms): 178 to 201 s each on 8 vCPUs (AMD EPYC, Intel Xeon).", "RPBE stresses of the perfect crystal, for its lattice, in the DFT code (3 atoms): 19 s on 16 vCPUs (AMD EPYC).", "RPBE single point, with a search for lower electronic states, in the DFT code, 4 runs (81 to 82 atoms): 123 to 208 s each on 8 vCPUs (AMD EPYC).", "r²SCAN single point, with a search for lower electronic states, in the DFT code, 7 runs (204 to 205 atoms): 867 to 4,436 s each on 16 vCPUs (AMD EPYC, Intel Xeon).", "PBEsol single point, with a search for lower electronic states, in the DFT code, 5 runs (205 to 433 atoms): 27 to 40 s each on one H100.", "PBEsol single point, with a search for lower electronic states, in the DFT code, 2 runs (204 atoms): 29 to 38 s each on one H200.", "RPBE single point, with a search for lower electronic states, in the DFT code, 5 runs (205 to 433 atoms): 29 to 40 s each on one H100.", "RPBE single point, with a search for lower electronic states, in the DFT code, 2 runs (204 atoms): 25 to 37 s each on one H200.", "r²SCAN relaxation (204 atoms): 15 s on one H200.", "r²SCAN relaxation, 7 runs (204 to 433 atoms): 15 to 20 s each on one H100.", "r²SCAN single point, with a search for lower electronic states, in the DFT code (204 atoms): 80 s on one H200.", "r²SCAN single point, with a search for lower electronic states, in the DFT code, 4 runs (205 to 433 atoms): 74 to 118 s each on one H100.", "rev-vdW-DF2 stresses of the perfect crystal, for its lattice, in the DFT code (3 atoms): 36 s on 16 vCPUs (Intel Xeon).", "rev-vdW-DF2 single point, with a search for lower electronic states, in the DFT code, 2 runs (81 to 82 atoms): 142 to 218 s each on 8 vCPUs (AMD EPYC, Intel Xeon).", "rev-vdW-DF2 single point, with a search for lower electronic states, in the DFT code, 2 runs (432 to 433 atoms): 28 to 55 s each on one H100."]}